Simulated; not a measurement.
{"formula": "Au3Ga", "space_group": "Cmcm", "property": "plasma frequency and Fermi velocity", "method": {"name": "r²SCAN", "program": "The DFT code and BoltzTraP2 26.3.1", "known_error": "In our tests on 28 metals, its plasma frequencies missed the measured ones by 13% in the median and were mostly too high, most of all in the magnets Fe and FeSn, at 1.7 and 2.6 times the measured."}, "notes": ["BoltzTraP2 interpolated the bands from 4570 irreducible k-points. The sums over the Fermi surface are at 300 K, without spin–orbit coupling. The plasma frequency is Drude's, unscreened. All electrons are taken to have one mean free path λ, which isn't calculated. Correlations that make electrons heavier are left out."], "values": {"plasma_frequency_eV": 6.47, "rms_fermi_velocity_1e5_m_per_s": 10.8, "resistivity_times_mean_free_path_1e-16_ohm_m2": 13.6, "lowest_plasma_frequency_eV": 6.05, "highest_plasma_frequency_eV": 6.8, "resistivity_times_mean_free_path_along_best_axis_1e-16_ohm_m2": 11.7, "resistivity_times_mean_free_path_along_worst_axis_1e-16_ohm_m2": 15.9}, "structure": {"cell": {"a": 3.287, "b": 11.663, "c": 7.282}, "sites": [["Au", "4c", 0, 0.0572, 0.25], ["Au", "8f", 0, 0.3791, 0.0553], ["Ga", "4c", 0, 0.7466, 0.25]], "relaxed_in": "r²SCAN", "starting_structure": "a calculated one from the Alexandria database"}, "ground_state": {"method": "r²SCAN", "program": "dft", "energy_above_hull_meV_per_atom": 23, "magnetic_order": "none"}, "notes_on_the_results": {"notes": ["The plasma frequency is 6.80 eV along a, 6.52 along c and 6.05 along b, with a root mean square of 6.47. On their own k-mesh, these sums have 0.24 states per eV and atom at the Fermi level.", "The resistivity times λ is 11.7 × 10⁻¹⁶ Ω m² along a, 13.8 along c and 15.9 along b, with a harmonic mean of 13.6."]}, "run_times": {"this_property": ["r²SCAN single point with band energies (8 atoms, 400 k-points, bands at 102 k-points): 20 s on 4 vCPUs (AMD EPYC).", "r²SCAN single point with band energies, 12 runs (8 atoms, 400 k-points): from 12 s (bands at 264 k-points) to 26 s (bands at 1,142 k-points) on 16 vCPUs (AMD EPYC), summing to 3.8 min.", "BoltzTraP2, band interpolation and Boltzmann transport, 4 runs (8 atoms, 4 bands): from 10 s (102 irreducible k-points) to 23 s (1,680 irreducible k-points) on 4 vCPUs (AMD EPYC), summing to 55 s.", "BoltzTraP2, band interpolation and Boltzmann transport (8 atoms, 4 bands, 4,570 irreducible k-points): 82 s on 32 vCPUs (AMD EPYC).", "Together these used 1.8 vCPU-hours."]}}